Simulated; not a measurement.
{"material": "amorphous SiO₂/largely crystalline HfO₂ with an oxide layer of 50% Gd and 50% Ti", "family": "dipole layers between amorphous silica and largely crystalline hafnia", "design": {"dopant": "Gd", "codopant": "Ti", "share": 50}, "added_cations_1e14_per_cm2": {"Gd": 3.63, "Ti": 3.63}, "method": "Learned potentials made this structure. NEP89 quenched the two films, and PET-MAD relaxed them, and then, with every mass set to 25 u, melted the middle of the stack at 5000 K, held it at 3200 K for 4.5 ps, cooled it to 1400 K in 9 ps and then to 100 K, and relaxed it. r²SCAN in VASP at 420 eV (PAW, Γ point, dipole correction) then relaxed it for up to 12 steps, towards 0.12 eV/Å. Atoms tagged 0 stayed where the potentials put them, and those tagged 2 moved as one body. A threshold shift is the vacuum step of a blank, which is the same stack with a layer of HfO₂, less this stack's. The learned potential is poor for open 4f shells, so it melted Y in place of Gd, and only the DFT relaxation tells the two apart. There Gd is trivalent, with its 4f electrons held in the core, so their levels are left out of the gap. Our DFT code has no PAW file of Eu, Gd or Yb with 4f in the core, so VASP calculated these cells. The undoped ones are our DFT code's.", "check_against_measurements": "This method missed its check: for six elements, differences between mean shifts were 0.32 V off, where 0.25 was allowed and predicting no change gives 0.44. That supports a large change's direction, and not its size. The other quantities are unchecked. Measured with Gd alone, in other stacks: about −0.35 V from a cap of unknown dose, though +0.11 V without the gate's silicon overlayer (Caraveo-Frescas et al., Applied Physics Letters, 2012). Measured with Ti alone, in other stacks: about +0.25 V for 1 nm of its oxide (Maeng et al., Applied Physics Letters 96, 082905, 2010).", "limits": "There is no silicon channel, gate metal or fixed charge, and the layer was put at the interface by hand. The potentials have no explicit long-range electrostatics. PET-MAD's energies favour large dipoles more than r²SCAN's do, so it probably exaggerates differences between layers. The slab's free faces can set its gap. The melt's height is fixed by an assumed volume for each oxide, which the added thickness mostly repeats.", "note": "This is one small glass. Its step scatters from glass to glass by 0.6 to 1.2 V, depending on the layer, so only the mean of many is a prediction. A state's shares are of its weight inside VASP's PAW spheres, and another division would give other shares.", "zero_of_the_shifts": "The blank only adds HfO₂ to HfO₂, which should shift nothing, yet its vacuum step lies 0.26 ± 0.05 V from that of the stack with no layer, for an unknown cause. So the zero of these shifts is unsure by about that much, and those from the blank were mostly more negative than the measured ones.", "threshold_shift_of_all_cells_V": {"mean": -0.309, "standard_error": 0.072, "cells": 126, "mean_from_the_stack_with_no_layer": -0.04}, "r2SCAN": {"vacuum_step_hafnia_less_silica_eV": -1.609, "slab_gap_eV": 3.02, "highest_filled_state_shares": {"O": 0.94, "Si": 0.0, "Hf": 0.02, "Gd": 0.03, "Ti": 0.02}, "lowest_empty_state_shares": {"O": 0.1, "Si": 0.0, "Hf": 0.04, "Gd": 0.01, "Ti": 0.85}, "threshold_shift_V": 0.195, "largest_force_left_eV_per_angstrom": 0.287, "dopants": {"Gd": {"effective_coordination_number": 5.61, "oxygen_bond_angstrom": 2.304, "share_of_its_oxygens_on_Si": 0.3, "share_of_its_oxygens_on_Hf": 0.55}, "Ti": {"effective_coordination_number": 4.39, "oxygen_bond_angstrom": 1.869, "share_of_its_oxygens_on_Si": 0.18, "share_of_its_oxygens_on_Hf": 0.59}}, "Si_O_Si_bridges": 44, "oxygens_on_one_Si": 8, "O_O_bonds": 0}, "structure_from_the_learned_potentials": {"cell_angstrom": [10.5, 10.5, 29.0], "elements": "O O O O O Si Si O Si Si Si O Si Si O O O Si O Si Si O O Si Si Si O O O O O Si O O O O O O O O Si O O O Si O O O O O O O O Si O O O Si Si O Si Si Si O Si O Si O O O O O Hf O O O Hf O Hf O O O O O O O Hf O O O Hf Hf O O O O Hf O O O O O O Hf Hf O Hf O Hf O O Hf O O Hf Hf O O Hf O Hf O Hf O Hf O Hf O O Hf O Hf O O Hf O O O O O O O Hf Hf O Gd O Ti O O O O Gd Gd O O Ti Gd O Ti O O O O O Ti", "tags": "1010110000001111001011010011000100110011101000010101110010110100101101102112222212121122122122212121111111122221112221122112111222121212212112111111111111111111111111", "positions_angstrom": [[10.102, 7.403, 10.761], [6.463, 9.793, 5.33], [8.845, 5.998, 12.531], [7.145, 3.904, 5.711], [4.641, 6.365, 11.437], [9.454, 0.759, 9.149], [5.062, 9.721, 6.168], [4.737, 3.018, 6.254], [2.286, 0.317, 6.248], [1.471, 7.931, 7.517], [6.609, 5.971, 8.603], [3.157, 4.156, 7.984], [1.35, 5.132, 13.18], [9.815, 5.893, 11.254], [1.368, 8.212, 9.116], [2.92, 5.017, 12.789], [5.326, 6.929, 8.228], [5.747, 4.28, 6.446], [0.777, 6.464, 13.891], [3.699, 2.698, 7.444], [0.546, 8.698, 10.422], [6.612, 4.824, 12.397], [3.79, 0.089, 5.612], [3.668, 5.115, 11.348], [8.681, 3.822, 6.279], [6.807, 9.943, 8.597], [10.162, 10.048, 10.01], [4.668, 1.202, 11.069], [4.597, 8.189, 6.058], [6.177, 4.528, 7.996], [0.676, 4.201, 8.623], [4.076, 2.387, 10.198], [8.748, 3.639, 7.899], [8.982, 10.395, 5.391], [1.027, 3.817, 14.106], [6.865, 6.215, 10.182], [1.889, 9.407, 6.959], [8.011, 6.479, 7.882], [9.784, 2.215, 9.849], [7.832, 0.63, 9.106], [2.147, 4.126, 9.247], [4.516, 2.015, 8.663], [4.53, 3.79, 10.902], [9.978, 0.842, 7.607], [9.97, 1.032, 5.991], [5.452, 10.163, 7.707], [8.366, 7.775, 5.568], [2.441, 2.7, 10.043], [2.732, 6.909, 7.264], [0.58, 5.015, 11.762], [0.962, 0.732, 5.383], [1.474, 9.03, 11.722], [8.845, 3.464, 13.394], [2.638, 9.372, 12.867], [9.45, 2.54, 5.632], [2.49, 1.681, 7.121], [6.592, 7.435, 12.76], [7.912, 9.303, 5.909], [5.36, 10.27, 11.461], [6.11, 9.609, 10.112], [9.066, 6.73, 6.623], [6.234, 6.29, 11.703], [4.341, 6.862, 6.919], [4.889, 5.607, 6.014], [7.988, 4.814, 13.247], [9.337, 5.275, 5.941], [9.721, 3.707, 9.171], [6.372, 0.061, 12.726], [0.046, 7.358, 6.953], [2.576, 5.375, 10.169], [9.19, 4.868, 10.152], [7.828, 9.237, 7.543], [9.58, 9.326, 22.13], [2.937, 8.22, 13.998], [10.183, 5.49, 16.456], [0.193, 0.577, 21.851], [6.912, 7.576, 23.221], [5.76, 2.326, 23.66], [4.321, 2.324, 22.141], [2.952, 9.318, 23.603], [6.828, 9.408, 19.4], [0.508, 5.827, 23.666], [1.638, 2.244, 19.681], [5.761, 5.83, 23.66], [4.108, 9.225, 16.385], [4.092, 2.348, 19.988], [6.912, 4.077, 23.226], [2.951, 5.821, 23.614], [6.655, 3.978, 17.628], [0.194, 4.075, 21.854], [9.577, 2.327, 22.133], [5.378, 2.398, 18.355], [2.915, 0.575, 21.655], [5.44, 4.074, 21.844], [2.952, 2.317, 23.619], [6.699, 9.536, 15.646], [9.579, 5.827, 22.129], [9.318, 9.331, 19.935], [0.508, 2.324, 23.67], [9.38, 2.238, 19.967], [4.019, 5.806, 20.039], [6.78, 2.392, 19.815], [6.623, 7.634, 17.699], [5.354, 5.877, 17.891], [2.875, 7.574, 19.61], [8.135, 1.52, 14.91], [0.15, 9.319, 18.118], [5.442, 7.573, 21.835], [4.323, 5.823, 22.14], [2.918, 7.562, 21.655], [8.199, 2.33, 23.598], [7.927, 7.66, 19.416], [6.755, 0.911, 17.785], [6.777, 5.856, 19.48], [1.66, 7.572, 23.24], [1.659, 4.072, 23.246], [8.168, 4.076, 21.641], [1.184, 8.254, 16.568], [3.336, 7.412, 15.784], [8.168, 0.581, 21.641], [6.909, 0.577, 23.224], [1.236, 4.055, 18.014], [2.814, 0.502, 19.456], [8.199, 9.327, 23.591], [2.736, 4.11, 19.516], [9.242, 3.941, 18.14], [8.007, 0.594, 19.484], [2.916, 4.064, 21.662], [0.509, 9.324, 23.667], [4.325, 9.323, 22.132], [5.173, 1.302, 15.184], [1.661, 0.572, 23.242], [9.594, 7.466, 18.164], [0.196, 7.577, 21.846], [7.85, 4.116, 19.571], [5.76, 9.326, 23.654], [8.2, 5.83, 23.593], [4.02, 9.308, 19.98], [8.17, 7.574, 21.639], [3.766, 7.157, 17.896], [9.301, 5.717, 19.962], [5.438, 0.576, 21.839], [0.166, 2.192, 18.279], [5.787, 9.601, 17.479], [9.44, 0.489, 17.995], [8.308, 3.603, 16.078], [4.16, 4.116, 18.091], [1.534, 4.019, 16.017], [1.479, 0.526, 17.748], [5.139, 6.438, 15.875], [4.211, 0.732, 17.972], [1.45, 6.047, 19.381], [10.202, 1.995, 14.016], [6.987, 7.422, 14.855], [2.691, 2.74, 16.082], [10.397, 2.605, 16.131], [10.402, 5.631, 18.392], [3.135, 0.643, 15.742], [9.123, 7.875, 15.219], [0.104, 7.058, 15.51], [4.05, 9.476, 12.026], [2.317, 5.658, 15.896], [2.127, 0.189, 13.747], [1.55, 9.169, 19.488], [7.675, 5.251, 14.799], [6.614, 0.549, 14.52]]}, "structure_after_r2SCAN": {"cell_angstrom": [10.5, 10.5, 29.0], "elements": "O O O O O Si Si O Si Si Si O Si Si O O O Si O Si Si O O Si Si Si O O O O O Si O O O O O O O O Si O O O Si O O O O O O O O Si O O O Si Si O Si Si Si O Si O Si O O O O O Hf O O O Hf O Hf O O O O O O O Hf O O O Hf Hf O O O O Hf O O O O O O Hf Hf O Hf O Hf O O Hf O O Hf Hf O O Hf O Hf O Hf O Hf O Hf O O Hf O Hf O O Hf O O O O O O O Hf Hf O Gd O Ti O O O O Gd Gd O O Ti Gd O Ti O O O O O Ti", "tags": "1010110000001111001011010011000100110011101000010101110010110100101101102112222212121122122122212121111111122221112221122112111222121212212112111111111111111111111111", "positions_angstrom": [[9.929, 7.299, 10.65], [6.463, 9.793, 5.33], [9.053, 5.766, 12.608], [7.145, 3.904, 5.711], [4.74, 6.358, 11.53], [9.424, 0.732, 9.125], [5.062, 9.721, 6.168], [4.737, 3.018, 6.254], [2.286, 0.317, 6.248], [1.471, 7.931, 7.517], [6.609, 5.971, 8.603], [3.157, 4.156, 7.984], [1.486, 4.858, 12.932], [9.838, 5.786, 11.198], [1.317, 8.166, 9.104], [3.063, 4.76, 12.612], [5.326, 6.929, 8.228], [5.747, 4.28, 6.446], [1.103, 6.22, 13.725], [3.699, 2.698, 7.444], [0.392, 8.581, 10.343], [6.742, 4.741, 12.29], [3.79, 0.089, 5.612], [3.821, 5.101, 11.226], [8.681, 3.822, 6.279], [6.807, 9.943, 8.597], [10.061, 9.968, 9.969], [4.668, 1.213, 11.075], [4.597, 8.189, 6.058], [6.177, 4.528, 7.996], [0.676, 4.201, 8.623], [4.123, 2.409, 10.185], [8.748, 3.639, 7.899], [8.982, 10.395, 5.391], [1.087, 3.468, 13.681], [6.908, 6.192, 10.152], [1.889, 9.407, 6.959], [8.011, 6.479, 7.882], [9.822, 2.161, 9.835], [7.802, 0.657, 9.095], [2.161, 4.174, 9.252], [4.516, 2.015, 8.663], [4.708, 3.828, 10.717], [9.978, 0.842, 7.607], [9.97, 1.032, 5.991], [5.452, 10.163, 7.707], [8.366, 7.775, 5.568], [2.489, 2.783, 10.113], [2.732, 6.909, 7.264], [0.71, 4.975, 11.512], [0.962, 0.732, 5.383], [1.286, 8.794, 11.665], [8.872, 3.105, 13.161], [2.512, 9.259, 12.634], [9.45, 2.54, 5.632], [2.49, 1.681, 7.121], [6.841, 7.4, 12.626], [7.912, 9.303, 5.909], [5.227, 10.2, 11.359], [6.097, 9.584, 10.08], [9.066, 6.73, 6.623], [6.352, 6.238, 11.673], [4.341, 6.862, 6.919], [4.889, 5.607, 6.014], [8.112, 4.517, 13.111], [9.337, 5.275, 5.941], [9.728, 3.655, 9.159], [6.107, -0.156, 12.718], [0.046, 7.358, 6.953], [2.725, 5.452, 10.076], [9.129, 4.745, 10.18], [7.828, 9.237, 7.543], [9.75, 8.641, 21.569], [2.991, 8.284, 13.85], [10.405, 4.868, 15.989], [0.362, -0.109, 21.29], [7.081, 6.89, 22.66], [5.93, 1.641, 23.1], [4.49, 1.639, 21.58], [3.122, 8.632, 23.042], [7.033, 8.686, 19.054], [0.677, 5.141, 23.105], [1.79, 1.557, 19.149], [5.93, 5.144, 23.1], [4.167, 8.534, 16.17], [4.259, 1.731, 19.422], [7.082, 3.391, 22.665], [3.12, 5.135, 23.053], [6.816, 3.36, 17.117], [0.363, 3.389, 21.293], [9.747, 1.641, 21.572], [5.53, 1.738, 17.678], [3.084, -0.111, 21.094], [5.61, 3.389, 21.284], [3.121, 1.631, 23.058], [6.608, 9.092, 15.404], [9.748, 5.141, 21.568], [9.517, 8.654, 19.402], [0.678, 1.638, 23.109], [9.54, 1.551, 19.449], [4.153, 5.125, 19.52], [6.933, 1.754, 19.222], [6.775, 7.011, 17.22], [5.518, 5.202, 17.277], [3.001, 6.888, 19.059], [8.333, 0.937, 14.528], [0.263, 8.687, 17.667], [5.611, 6.887, 21.274], [4.493, 5.137, 21.579], [3.087, 6.877, 21.094], [8.369, 1.644, 23.037], [8.092, 6.951, 18.909], [6.846, 0.125, 17.444], [6.908, 5.204, 18.929], [1.83, 6.886, 22.679], [1.828, 3.386, 22.685], [8.338, 3.391, 21.08], [1.451, 7.557, 16.292], [3.44, 6.869, 15.336], [8.337, -0.105, 21.08], [7.078, -0.109, 22.663], [1.404, 3.402, 17.564], [2.916, -0.16, 18.953], [8.369, 8.641, 23.03], [2.966, 3.418, 18.983], [9.412, 3.276, 17.674], [8.157, -0.058, 18.987], [3.085, 3.378, 21.101], [0.679, 8.638, 23.107], [4.494, 8.637, 21.571], [5.452, 1.109, 15.383], [1.83, -0.113, 22.681], [9.774, 6.789, 17.65], [0.366, 6.891, 21.285], [7.956, 3.46, 19.042], [5.93, 8.641, 23.093], [8.37, 5.145, 23.032], [4.255, 8.603, 19.346], [8.34, 6.889, 21.078], [3.888, 6.387, 17.382], [9.418, 5.076, 19.452], [5.608, -0.109, 21.278], [0.314, 1.541, 17.767], [5.777, 8.906, 17.335], [9.578, -0.144, 17.494], [8.478, 2.999, 15.607], [4.328, 3.476, 17.521], [1.723, 3.457, 15.585], [1.605, -0.142, 17.224], [5.262, 5.944, 15.353], [4.291, 0.09, 17.532], [1.588, 5.408, 18.905], [10.461, 1.488, 13.561], [7.238, 7.096, 14.711], [2.806, 2.103, 15.574], [10.594, 2.004, 15.67], [10.572, 4.944, 17.921], [3.241, -0.022, 15.395], [9.377, 7.707, 15.099], [0.202, 6.595, 15.294], [3.829, 9.435, 11.683], [2.598, 5.016, 15.488], [1.909, 0.087, 13.418], [1.727, 8.534, 19.0], [7.828, 4.867, 14.682], [6.685, 0.17, 14.449]]}, "run_times": ["melt and quench of 2 cells with the learned potential PET-MAD, 64 runs (166 atoms): 3,699 to 5,642 s each on 4 vCPUs (AMD EPYC).", "r²SCAN relaxation in VASP, 128 runs (166 atoms): 1,316 to 18,866 s each on 16 vCPUs (AMD EPYC, Intel Xeon).", "HSE06 single point in VASP, 4 runs (166 atoms): 1,279 to 2,992 s each on 16 vCPUs (AMD EPYC, Intel Xeon)."]}